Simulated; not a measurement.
{"formula": "ErCoSi", "space_group": "Pnma", "property": "orbital make-up of the electronic states", "method": {"name": "r²SCAN, with Löwdin's projections of the states", "program": "our DFT code", "known_error": "In our tests on 61 crystals, our DFT code and VASP agreed within 0.05 eV on a centre and 1 point on a share nine times in ten, but another choice of orbitals often changes a share by 10 to 60% of itself, and typically moves a centre by 0.1 eV, or by 0.3 for an early metal's d and 0.7 for a metal's p."}, "notes": ["Our DFT code projects the states on free atoms' orbitals, made orthogonal by Löwdin's method, and our own script averages over energy, so counts and shares are approximate.", "A shell's centre is the mean energy of the middle 80% of its filled states, over all its element's atoms, and its marks are the means around their 10% and 90% points. Its count includes its share of the bonds, so a formally empty shell has one too.", "Energies are from the Fermi level, and states are counted down to −12 eV, or −17 for Er 5d and Si 3p. A shell may have gaps between its marks, so its centre is a mean and needn't be a level. Weight in a distant band can pull a mark far out, and the centre too.", "Densities of states are of both spins, and are converged to about 5%, except beside narrow peaks and in dips. Those at the Fermi level are averaged over about 0.1 eV, so beside a steep edge they take in its tail.", "The rest of the states lies in shells that aren't named, such as most elements' outer s, or in no orbital, as between the atoms. Most metals' empty p shells aren't projected on, so their neighbours' counts and shares take in part of that weight.", "The d shell of Er is wide enough to take in part of the neighbours' states, so its weight in the filled states and at the Fermi level can be too high.", "The remaining notes are on the crystal's structure and ground state.", "A real form can lie above another if it is made at high pressure or temperature. DFT can also misrank two forms, as r²SCAN puts rutile above anatase, and hcp Co above bcc.", "Er is calculated as trivalent, with its 4f electrons held in the core, so their moment and levels are left out. Its PAW file is pslibrary's, regenerated with an added f projector that was set by agreement with VASP.", "r²SCAN puts the magnetic metals Cr, Fe and Co too low in energy beside many of their compounds, so one that has been made can seem unstable, most of all where that element is among its competing phases.", "r²SCAN can give a metal moments that are too large, or that the real one lacks, and can choose the wrong order."], "caution": "The crystal's structure or ground state is in some doubt; see the notes after the results.", "structure": {"cell": {"a": 6.807, "b": 4.165, "c": 6.856}, "sites": [["Er", "4c", 0.019, 0.25, 0.1929], ["Co", "4c", 0.3473, 0.25, 0.9322], ["Si", "4c", 0.1957, 0.25, 0.6042]], "relaxed_in": "r²SCAN", "starting_structure": "a calculated one from the Materials Project"}, "values": {"filled_shells": {"Er 5d": {"electrons_per_atom": 2.3, "centre_eV": -2.66, "lower_mark_eV": -7.2, "upper_mark_eV": -0.5}, "Co 3d": {"electrons_per_atom": 7.9, "centre_eV": -1.88, "lower_mark_eV": -3.4, "upper_mark_eV": -0.7}, "Si 3p": {"electrons_per_atom": 3.1, "centre_eV": -3.06, "lower_mark_eV": -4.9, "upper_mark_eV": -0.8}}, "states_at_the_fermi_level_per_eV_per_atom": 0.65, "mean_states_per_eV_per_atom_in_ranges_from_the_fermi_level": {"−1.5 to 0 eV": 1.03, "−0.3 to 0 eV": 0.57, "0 to 0.3 eV": 0.49, "0 to 1.5 eV": 0.47}, "shares_at_the_fermi_level_percent": {"Co 3d": 42, "Er 5d": 29, "Si 3p": 20, "the rest": 9}, "states_at_the_fermi_level_per_eV_per_atom_of_its_element": {"Er 5d": 0.57, "Co 3d": 0.81, "Si 3p": 0.4}}, "ground_state": {"method": "r²SCAN", "program": "our DFT code", "energy_above_hull_meV_per_atom": 17, "magnetic_order_without_4f_moments": "antiferromagnetic"}, "notes_on_the_results": {"notes": ["Within 1.5 eV of the Fermi level the density of states, per eV and atom and averaged over about 0.1 eV, is highest (1.57) at −1.20 eV. It stays above half of that from −2.23 to −0.43 eV, which reaches beyond those 1.5 eV. Within 1.5 eV of the Fermi level it is lowest (0.23) at +0.40 eV.", "The remaining notes are on the crystal's structure and ground state.", "The crystal lies 17 meV per atom above another structure of this formula, one built by analogy with a form of TbCoSi, in space group P4/nmm."]}, "run_times": {"this_property": ["Our DFT code, r²SCAN single point with density of states (12 atoms, 225 k-points, 1,600-point k-mesh for the density of states, spin-polarised): 95 s on 16 vCPUs (AMD EPYC)."]}}